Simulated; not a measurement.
{"formula": "Co3TeO6", "space_group": "R3", "property": "refractive index and optical absorption", "method": {"name": "r²SCAN+U by independent particles, moved to HSE06's gap, without excitons, local fields, phonons or spin–orbit coupling", "program": "dft", "known_error": "We have no test on magnets, and in our tests on 54 other crystals with direct gaps over 1.2 eV, it missed the refractive index measured below the gap by 3% on average."}, "notes": ["In a magnet one shift for all transitions is crude, and those within an ion's own shell, which colour many such crystals, are missing. If p, d or f levels of Te form a band edge, spin–orbit coupling mixes them, which can brighten a weak or forbidden transition, though not one that parity forbids, and can shrink the spread between polarisations.", "The onsets share the error of HSE06's gap. In our tests on 44 magnetic insulators of 3d metals, HSE06 missed the measured gap, mostly an edge of absorption, by 0.7 eV on average, and was usually too wide.", "The remaining notes are on the crystal's structure and ground state.", "In our tests on oxides, the gap in r²SCAN with a U missed measured ones by 0.5 eV on average, and was about as often too wide as too narrow.", "r²SCAN+U can choose the wrong magnetic order, or give one to a crystal that really has none."], "caution": "The crystal's structure or ground state is in some doubt; see the notes after the results.", "structure": {"cell": {"a": 5.208, "c": 13.8}, "sites": [["Co", "3a", 0, 0, 0], ["Co", "3a", 0, 0, 0.2141], ["Co", "3a", 0, 0, 0.4925], ["Te", "3a", 0, 0, 0.7029], ["O", "9b", 0.033, 0.3347, 0.7736], ["O", "9b", 0.0468, 0.6756, 0.2802]], "relaxed_in": "r²SCAN+U (U = 2.3 eV on Co)", "starting_structure": "a calculated one from the Open Quantum Materials Database"}, "values": {"refractive_index_at_long_wavelengths": 2.06, "electronic_permittivity": 4.23, "refractive_index_at_589_nm": 2.12, "refractive_index_at_589_nm_by_polarisation": {"across c": 2.13, "along c": 2.09}, "birefringence_at_long_wavelengths": 0.045, "birefringence_at_589_nm": 0.05, "abbe_number": null, "onset_of_direct_absorption_at_1_per_μm_eV": 3.35, "onset_above_band_gap_eV": 0.64, "onset_of_direct_absorption_at_10_per_μm_eV": 4.28, "direct_absorption_at_589_nm_per_μm": 0, "efficiency_of_an_ideal_solar_cell_0.5_μm_thick_by_direct_absorption_percent": 2.7}, "ground_state": {"method": "r²SCAN+U", "program": "dft", "energy_above_hull_meV_per_atom": 7, "magnetic_order": "antiferromagnetic", "kind_of_order_is_decided_in_this_method": false}, "notes_on_the_results": {"notes": ["Every transition is moved up by 0.81 eV, which makes the least direct gap 2.73 eV, as in HSE06. The band gap in HSE06 is 2.71 eV, and without phonons nothing is absorbed between the two.", "The transition across r²SCAN+U's least direct gap is weak: its Kane energy 2|p|²/m is 0.02 eV, as a mean over polarisations (0.02 across c and 0.00 along c). That is summed over the 2 transitions within about 0.03 eV of the lowest. The first transition at that point whose mean Kane energy is 1 eV or more lies 1.49 eV higher.", "Direct absorption that is under 1 per μm, but can still matter in a thick piece, begins at the least direct gap of 2.73 eV.", "Some polarisation reaches 1 per μm at 3.26 eV, and at 3.54 eV all of them do, a spread of 0.28 eV. By axis, it is first reached at 3.26 eV across c and 3.54 eV along c.", "Up to 10 eV, the mean ε₂, smoothed, has peaks of 3.2 at 5.8 eV and 3.3 at 8.4 eV.", "The mean index rises by 0.0502 from 656 to 486 nm, for an Abbe number of 22.3, which doesn't count, since the crystal absorbs at or near those wavelengths.", "Sunlight (AM1.5G) offers 3.9 mA/cm² above the band gap of 2.71 eV, of which a film 500 nm thick on a mirror, with no reflection at its front, absorbs 1.2. With only the radiative loss of a perfect absorber with that gap, a film's efficiency would be 2.7%.", "The remaining notes are on the crystal's structure and ground state.", "The crystal lies 7 meV per atom above another structure of this formula, a measured one (COD 2015468) in space group C2/c.", "The magnetic order is undecided, since the lowest states are too close to rank with confidence.", "The gap depends on the order: in r²SCAN+U and on the same k-points, another state, with a net moment of 3.0 μB per formula unit, has a gap that is 0.21 eV narrower."]}, "run_times": {"this_property": ["HSE06 single point (20 atoms, 32 k-points, spin-polarised): 32 s on 16 vCPUs (AMD EPYC).", "r²SCAN+U single point with independent-particle optics, 2 runs (20 atoms, 196 k-points, spin-polarised): 33 s (1 k-point for the optics, 57 empty bands) and 21 min (82 empty bands) on 16 vCPUs (AMD EPYC).", "Together these used 5.8 vCPU-hours."]}}